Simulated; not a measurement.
{"defect": "interstitial O", "place": "5.6 Å into the amorphous Al₂O₃ from interface 1, amorphous In₃GaZn₂O₈ under amorphous Al₂O₃", "stack": "amorphous Al₂O₃ on amorphous In₃GaZn₂O₈", "series": ["interstitial O in a stack of amorphous Al₂O₃ on amorphous In₃GaZn₂O₈, by its depth at interface 1, amorphous In₃GaZn₂O₈ under amorphous Al₂O₃"], "model": "The clean cell has 270 atoms and is 11.0 × 11.0 Å in the plane. It repeats 15 Å of amorphous In₃GaZn₂O₈ and 12 Å of amorphous Al₂O₃, with no vacuum. The periodic stack has 15 Å of amorphous In₃GaZn₂O₈ and 12 Å of amorphous Al₂O₃, with two abrupt interfaces and no hydrogen. Both glasses were melted and quenched together, with walls to keep their cations from mixing, on the learned potential NEP89, and then annealed on the learned potential PET-MAD, while a restraint kept the layers from polarising along the normal. This one was chosen from 8 that r²SCAN relaxed, by their energies, gaps, built-in fields and odd coordinations. It was quenched as InGaZnO₄, and In then replaced half of the Ga, evenly in depth and on the sites with more neighbours. r²SCAN aged it by keeping whichever of 882 local disturbances lowered it, and relaxed its atoms and its period at a fixed area. The glass rearranged on that replacement, with atoms moving by up to 2.1 Å, so a site may have other neighbours than in the InGaZnO₄ stack. It is one model of many possible local structures.", "method": "Plane-wave PAW DFT in our DFT code, with waves that fade out about a cutoff of 510 eV and end at 561, the one k-point (¼, ¼, ¼) and 0.01 eV of Gaussian smearing. The meta-GGA r²SCAN and the screened hybrid HSE06 each relaxed all the atoms, at a fixed lattice. The learned potential PET-MAD, which knows no charge, relaxed 76 starts near this site and proposed 32 forms. Rough neutral single points, and then the relaxed states' orbitals, suggested which charges could be stable with the Fermi level between about -0.2 and 3.9 eV on HSE06's scale below. No charge past ±4 was tried, nor past ±2 in a cell that differs from the clean one only by an O atom or an added H. r²SCAN relaxed the likeliest forms, and some that were built by rule, with the charge +2, +1, 0, −1 or −2. In each charge that it held, it also relaxed any new form among the lowest two that another learned potential found from those forms and 32 or more distortions. That search had two rounds, whose starts and forms are counted together, repeats included. The second had more and other distortions, and handed up to twice as many forms to r²SCAN. HSE06 relaxed the lowest of them and further starts, with the charge +1, 0, −1 or −2. Each charge's lowest state was then solved again, in every functional, with a free spin and a search for lower electronic states. A charge counts only if it stays at the defect. Its periodic images are removed by this study's own solution of Komsa and Pasquarello's model, with a Gaussian charge and a fitted dipole between layers of calculated permittivity, lined up at the far atoms. As a check, HSE06 relaxed each state again in a cell of twice the area, without that search. A layer's band edges are calculated apart, in the same functional on a k-mesh, and lined up by the potential at its inner atoms. They are the bulk material's, and lack a thin layer's confinement, though a monolayer's are those of the lone sheet. A crystal's have r²SCAN's shift from spin–orbit coupling, which nothing else has, and a glass's lie in the tails of its bands. No energy has vibrations or temperature.", "known_errors": "Against 10 measured levels of dangling bonds at Si and SiC under SiO₂, HSE06 was 0.58 eV off on average (28% of the gap). That failed our check, as it did no better between like cases than predicting no change. On Si its +1/0 levels were on average 0.31 eV too low (28%), and its 0/−1 levels 0.13 eV too high (12%). On SiC those of a C adatom over a second-layer C, which may not be the measured centre, were 2.01 eV too high (62%). Against 46 measured levels of main-group defects in bulk crystals, placed in the middle of such stacks' channels, HSE06 gave a value for 43, and was 0.13 eV off on average (7% of the gap). That missed our marks, but beat predicting no change between like cases. Against 24 measured levels of transition metals placed likewise, HSE06 was 0.18 eV off on average (13% of the gap). That passed our check. Against 9 measured levels in insulators, which are less surely assigned, HSE06 gave a value for 7, and was 0.54 eV off on average (8% of the insulator's calculated gap), mostly too low. That missed our marks, but beat predicting no change between like cases. Against 36 measured valence offsets at insulators, HSE06 was 0.73 eV off on average (36% of their size), mostly too low. That missed our marks, but beat predicting no change between like cases. HSE06's isotropic hyperfine couplings were a median of 22% from 9 measured ones. That missed our marks, but beat predicting no change between like cases. A 4×4 k-mesh moved r²SCAN's formation energies of seven defects by up to 0.03 eV (about 1%) in a stack on Si that is 12 Å wide, and a Si vacancy's by 0.18 eV (about 5%) in one of 11 Å. The search for forms had one round unless the method says two, and it can miss a lower one, above all in a glass. After one round, a harder search put some charge over 0.1 eV lower in r²SCAN in 18 of 70 random defects, by 0.55 eV on average (19% of those formation energies) and up to 1.3. After two, a third round did so in 8 of 50 others, by 0.47 eV on average (23% of those formation energies) and up to 1.0. A state with fewer than two unpaired electrons had our DFT code's light search for lower electronic states, and its standard one lowered none of 180 such states. In 139 defects, VASP's r²SCAN levels on the same structures differed by 0.02 eV on average (0.8% of the first layer's HSE06 gap).", "notes": ["In HSE06's charge −1 the added atom has displaced one of the stack's own, which leaves O220 as the interstitial. ", "The defect may have further levels in its own layer's wider gap, since a charge whose orbital lies in the bands of amorphous In₃GaZn₂O₈ can't be kept on it here.", "In charge −1 it lies 3.0 Å into the amorphous Al₂O₃ from interface 1, amorphous In₃GaZn₂O₈ under amorphous Al₂O₃."], "conventions": "Edges, levels and orbitals count from each functional's own valence edge of amorphous In₃GaZn₂O₈, where that layer comes nearest to the defect. A formation energy has the Fermi level there, and exchanges atoms with O₂ molecules. Atoms keep their numbers in the clean stack. The near atoms' places count from the defect's centre, with z across the layers. Each is at its periodic image nearest that, so a bond may cross the cell's edge. An IAO charge is an atom's charge in our DFT code's intrinsic atomic orbitals. A distortion includes any shift of whole layers against each other, which so small a cell can exaggerate.", "band_edges_eV": {"HSE06": {"amorphous In₃GaZn₂O₈": {"valence": 0.0, "conduction": 2.26}, "amorphous Al₂O₃": {"valence": -0.1, "conduction": 5.33}}, "HISS": {"amorphous In₃GaZn₂O₈": {"valence": 0.0, "conduction": 3.19}, "amorphous Al₂O₃": {"valence": -0.2, "conduction": 6.31}}, "TASK": {"amorphous In₃GaZn₂O₈": {"valence": 0.0, "conduction": 2.07}, "amorphous Al₂O₃": {"valence": -0.23, "conduction": 5.89}}, "r²SCAN": {"amorphous In₃GaZn₂O₈": {"valence": 0.0, "conduction": 1.18}, "amorphous Al₂O₃": {"valence": -0.13, "conduction": 4.24}}}, "lowest held charges as the Fermi level rises through the gap of amorphous In₃GaZn₂O₈": {"HSE06": ["0", "−2"], "HISS": ["0", "−2"], "TASK": ["0", "−1", "−2"], "r²SCAN": ["0", "−1", "−2"]}, "charge_transition_levels": [{"charges": "0/−1", "eV": {"HSE06": 2.18, "HISS": 2.82, "TASK": 0.86, "r²SCAN": 0.98}, "against amorphous In₃GaZn₂O₈": {"in the gap": ["HSE06", "HISS", "TASK", "r²SCAN"]}, "in_HSE06": {"both_charges_can_be_the_lowest": false, "mass_weighted_distortion_angstrom_root_u": 19.9, "note": "The two charges differ in their bonds, so the distortion and any relaxation energy include that rebonding, which may have a barrier.", "from the edges of amorphous In₃GaZn₂O₈, eV": {"over_valence": 2.18, "under_conduction": 0.08}, "from the edges of amorphous Al₂O₃, eV": {"over_valence": 2.29, "under_conduction": 3.15}, "eV in a cell of twice the area": 2.05}}, {"charges": "0/−2", "eV": {"HSE06": 2.05, "HISS": 2.58, "TASK": 0.88, "r²SCAN": 1.04}, "against amorphous In₃GaZn₂O₈": {"in the gap": ["HSE06", "HISS", "TASK", "r²SCAN"]}, "in_HSE06": {"both_charges_can_be_the_lowest": true, "mass_weighted_distortion_angstrom_root_u": 11.7, "note": "The two charges differ in their bonds, so the distortion and any relaxation energy include that rebonding, which may have a barrier.", "from the edges of amorphous In₃GaZn₂O₈, eV": {"over_valence": 2.05, "under_conduction": 0.21}, "from the edges of amorphous Al₂O₃, eV": {"over_valence": 2.16, "under_conduction": 3.28}, "eV in a cell of twice the area": 2.07}}, {"charges": "−1/−2", "eV": {"HSE06": 1.92, "HISS": 2.33, "TASK": 0.9, "r²SCAN": 1.09}, "against amorphous In₃GaZn₂O₈": {"in the gap": ["HSE06", "HISS", "TASK", "r²SCAN"]}, "in_HSE06": {"both_charges_can_be_the_lowest": false, "mass_weighted_distortion_angstrom_root_u": 21.2, "note": "The two charges differ in their bonds, so the distortion and any relaxation energy include that rebonding, which may have a barrier.", "from the edges of amorphous In₃GaZn₂O₈, eV": {"over_valence": 1.92, "under_conduction": 0.34}, "from the edges of amorphous Al₂O₃, eV": {"over_valence": 2.03, "under_conduction": 3.41}, "eV in a cell of twice the area": 2.09}}], "U = E(q+1) + E(q−1) − 2E(q), in eV, by q": {"−1": {"HSE06": -0.26, "HISS": -0.49, "TASK": 0.04, "r²SCAN": 0.11}}, "charge_states": [{"charge": "0", "formation_energy_eV": {"HSE06": 1.06, "HISS": 0.88, "r²SCAN": 0.96}, "in_HSE06": {"net_spin_moment_mu_B": 0, "atoms": [{"atom": "O271", "bonds_angstrom": {"O71": 1.452, "Al145": 1.791}, "bond_angles_degrees": [105.4], "iao_charge": -0.46}, {"atom": "O71", "bonds_angstrom": {"O271": 1.452, "Al161": 1.826, "Al159": 1.847}, "bond_angles_degrees": [81.9, 125.9, 134.4], "iao_charge": -0.46, "iao_charge_in_the_clean_stack": -0.89}, {"atom": "Al145", "bonds_angstrom": {"O137": 1.787, "O271": 1.791, "O199": 1.857, "O211": 1.872, "O219": 1.878}, "iao_charge": 1.32, "iao_charge_in_the_clean_stack": 1.32}, {"atom": "Al187", "bonds_angstrom": {"O251": 1.76, "O99": 1.766, "O92": 1.775, "O97": 1.912}, "bond_angles_degrees": [84.1, 93.4, 114.3, 115.4, 116.1, 124.4], "iao_charge": 1.34, "iao_charge_in_the_clean_stack": 1.33}, {"atom": "O249", "bonds_angstrom": {"Al185": 1.793, "Al158": 1.806, "Al159": 1.912}, "bond_angles_degrees": [103.4, 112.6, 115.3], "iao_charge": -0.88, "iao_charge_in_the_clean_stack": -0.87}], "new_bonds_angstrom": {"O71–O271": 1.45, "Al145–O271": 1.79}, "broken_bonds_angstrom": {"O71–Al145": 2.59, "Al187–O249": 2.55}, "largest_move_of_a_host_atom_angstrom": {"within 5 Å": 0.66, "beyond": 0.27}, "localised_orbitals": [{"eV": -0.32, "spin": "both", "filling": 1.0, "share_on_the_near_atoms": 0.61, "largest_shares": {"O271": 0.29, "O71": 0.22, "O73": 0.05}}], "included_correction_for_periodic_images_eV": 0.0, "near_atoms_angstrom": {"O271": [0.0, 0.0, 0.0], "O71": [0.99, -0.14, 1.05], "Al145": [-0.53, -1.67, -0.38], "Al161": [0.7, 1.66, 1.21], "O137": [-1.39, -1.28, -1.89], "O79": [2.02, 1.75, -0.31], "O255": [-1.08, 1.47, 2.05], "O219": [0.03, -2.6, 1.15], "O199": [0.94, -2.57, -1.06], "Al159": [1.11, -1.54, 2.25], "Al154": [1.69, 1.32, -2.02], "O215": [0.2, 1.03, -2.97], "O211": [-2.22, -2.25, 0.17], "O205": [2.49, -0.24, -2.28], "Al164": [-1.0, -0.29, -3.28], "O217": [0.46, 3.37, 0.74], "Al183": [2.39, -1.91, -1.84], "O251": [2.74, -0.82, 2.65], "O249": [1.45, -3.08, 3.34], "Al185": [-0.12, -3.36, 4.16], "Al187": [3.22, -1.47, 4.21], "Al158": [2.04, -4.53, 2.45], "O97": [3.89, 0.29, 4.52], "O92": [2.0, -1.34, 5.49], "O99": [4.38, -2.79, 4.43]}}, "change of HSE06's formation energy in a cell of twice the area, eV": -0.01, "higher_forms_without_the_electronic_search": {"r²SCAN": [{"eV_higher": 0.26, "net_spin_moment_mu_B": 0, "new_bonds_angstrom": {"O115–Al182": 2.09, "O122–O220": 1.51, "O134–Al171": 2.22, "Al146–O220": 2.03, "Al167–O271": 1.78, "Al183–O271": 1.77, "Al188–O271": 1.81}, "broken_bonds_angstrom": {"Al167–O220": 2.95, "Al188–O220": 3.94}}, {"eV_higher": 0.32, "net_spin_moment_mu_B": 0, "new_bonds_angstrom": {"Al159–O271": 1.77, "O251–O271": 1.48}, "broken_bonds_angstrom": {"O97–Al187": 2.94, "Al159–O251": 2.56}}, {"eV_higher": 0.6, "net_spin_moment_mu_B": 0, "new_bonds_angstrom": {"O71–Al165": 2.01, "O71–O251": 1.5, "Al145–O271": 1.83, "Al159–O271": 1.89, "Al161–O271": 1.86}, "broken_bonds_angstrom": {"O71–Al145": 4.08, "O71–Al161": 3.09, "Al159–O251": 2.7, "Al165–O251": 2.84}}, {"eV_higher": 0.7, "net_spin_moment_mu_B": 0, "new_bonds_angstrom": {"O79–O271": 1.47, "Al156–O271": 1.84, "Al170–O222": 2.18}, "broken_bonds_angstrom": {"O79–Al156": 2.67, "Al165–O222": 2.86}}, {"eV_higher": 0.76, "net_spin_moment_mu_B": 0, "new_bonds_angstrom": {"O79–O271": 1.49, "O134–Al171": 2.09, "Al154–O271": 1.91, "Al156–O271": 1.86}, "broken_bonds_angstrom": {"O79–Al156": 2.73, "O98–Al154": 2.4, "O134–Al179": 2.41}}, {"eV_higher": 0.95, "net_spin_moment_mu_B": 0, "new_bonds_angstrom": {"O79–O271": 1.47, "Al161–O271": 1.82, "Al170–O222": 2.28}, "broken_bonds_angstrom": {"O79–Al161": 2.71, "Al165–O222": 2.72}}]}}, {"charge": "−1", "formation_energy_eV": {"HSE06": 3.24, "HISS": 3.71, "r²SCAN": 1.94}, "in_HSE06": {"net_spin_moment_mu_B": 1, "atoms": [{"atom": "O271", "bonds_angstrom": {"Al167": 1.768, "Al188": 1.795, "Al183": 1.831}, "bond_angles_degrees": [110.9, 111.4, 128.8], "iao_charge": -0.89}, {"atom": "O220", "bonds_angstrom": {"Al146": 1.867, "Al183": 1.929}, "bond_angles_degrees": [159.5], "iao_charge": -0.56, "iao_charge_in_the_clean_stack": -0.89}, {"atom": "Al167", "bonds_angstrom": {"O234": 1.721, "O213": 1.743, "O201": 1.758, "O271": 1.768}, "bond_angles_degrees": [93.6, 103.9, 104.3, 112.7, 119.7, 119.7], "iao_charge": 1.37, "iao_charge_in_the_clean_stack": 1.38}, {"atom": "Al188", "bonds_angstrom": {"O271": 1.795, "O228": 1.82, "O107": 1.821, "O221": 1.855, "O200": 1.899}, "iao_charge": 1.33, "iao_charge_in_the_clean_stack": 1.34}], "new_bonds_angstrom": {"O115–Al182": 2.14, "Al146–O220": 1.87, "Al167–O271": 1.77, "Al183–O271": 1.83, "Al188–O271": 1.79}, "broken_bonds_angstrom": {"Al167–O220": 2.68, "Al188–O220": 3.78}, "largest_move_of_a_host_atom_angstrom": {"within 5 Å": 2.34, "beyond": 0.37}, "hirshfeld_spins": {"O220": 0.68, "O122": 0.22}, "hyperfine_couplings_MHz": [{"atom": "O220", "isotope": "O-17", "isotropic": -55.3, "principal_values": [-292.7, 62.9, 64.0]}, {"atom": "O122", "isotope": "O-17", "isotropic": -62.6, "principal_values": [-143.1, -22.9, -21.8]}, {"atom": "O213", "isotope": "O-17", "isotropic": -25.4, "principal_values": [-42.1, -17.0, -16.9]}, {"atom": "Al146", "isotope": "Al-27", "isotropic": -20.2, "principal_values": [-21.6, -20.5, -18.4]}], "included_correction_for_periodic_images_eV": 0.06, "near_atoms_angstrom": {"O71": [0.42, -0.28, 0.76], "Al145": [-0.34, -1.6, -0.27], "Al161": [0.66, 1.52, 1.14], "O137": [-1.24, -1.16, -1.78], "O79": [2.0, 1.61, -0.3], "Al159": [1.02, -1.4, 2.07], "O255": [-1.12, 1.44, 2.05], "Al154": [1.77, 1.21, -2.04], "O199": [1.05, -2.57, -1.03], "O219": [0.13, -2.75, 1.2], "O211": [-2.08, -2.22, 0.21], "O215": [0.26, 0.96, -2.98], "O217": [0.46, 3.27, 0.73], "Al164": [-0.98, -0.31, -3.28], "O205": [2.61, -0.32, -2.31], "Al183": [2.57, -2.1, -1.94], "O221": [-4.03, -0.55, -1.34], "O271": [3.86, -2.13, -0.65], "O234": [2.51, -3.99, 0.86], "O228": [4.76, 0.4, -1.0], "O107": [-5.0, -1.23, 1.13], "Al167": [4.02, -3.74, 0.07], "O200": [-4.67, -2.91, -0.6], "Al188": [5.42, -1.24, -0.6], "O220": [3.36, -3.76, -2.53], "O201": [4.94, -3.72, 1.57], "O213": [4.73, -5.03, -0.86], "Al146": [4.15, -5.01, -3.66]}}, "change of HSE06's formation energy in a cell of twice the area, eV": -0.14, "higher_forms_without_the_electronic_search": {"r²SCAN": [{"eV_higher": 0.2, "net_spin_moment_mu_B": 1, "new_bonds_angstrom": {"Al154–O271": 1.96, "Al161–O271": 1.88, "Al170–O222": 2.15}, "broken_bonds_angstrom": {"O82–Al171": 2.56, "O97–Al187": 2.49, "Al165–O222": 2.84}}, {"eV_higher": 0.27, "net_spin_moment_mu_B": 1, "new_bonds_angstrom": {"Al145–O271": 1.96, "Al154–O271": 1.93, "Al161–O271": 2.2, "Al170–O222": 2.19}, "broken_bonds_angstrom": {"O97–Al187": 2.57, "Al145–O219": 2.43, "Al165–O222": 2.84}}]}}, {"charge": "−2", "formation_energy_eV": {"HSE06": 5.16, "HISS": 6.04, "r²SCAN": 3.03}, "in_HSE06": {"net_spin_moment_mu_B": 0, "atoms": [{"atom": "O271", "bonds_angstrom": {"Al154": 1.794, "Al145": 1.891, "Al161": 1.909}, "bond_angles_degrees": [97.9, 101.7, 116.1], "iao_charge": -0.92}, {"atom": "O82", "bonds_angstrom": {"Al172": 1.791, "Al153": 1.876, "Al176": 1.994}, "bond_angles_degrees": [91.8, 102.0, 106.1], "iao_charge": -0.9, "iao_charge_in_the_clean_stack": -0.87}, {"atom": "Al171", "bonds_angstrom": {"O210": 1.727, "O229": 1.77, "O228": 1.795, "O205": 1.799}, "bond_angles_degrees": [93.4, 96.9, 102.0, 105.7, 106.6, 143.0], "iao_charge": 1.3, "iao_charge_in_the_clean_stack": 1.28}, {"atom": "O97", "bonds_angstrom": {"Al165": 1.794, "Al170": 1.811, "In9": 2.137}, "bond_angles_degrees": [105.6, 116.7, 133.1], "iao_charge": -0.89, "iao_charge_in_the_clean_stack": -0.86}, {"atom": "Al187", "bonds_angstrom": {"O99": 1.743, "O92": 1.763, "O251": 1.785, "O249": 1.869}, "bond_angles_degrees": [90.1, 96.9, 106.4, 116.0, 116.8, 121.7], "iao_charge": 1.33, "iao_charge_in_the_clean_stack": 1.33}, {"atom": "Al145", "bonds_angstrom": {"O137": 1.844, "O71": 1.845, "O271": 1.891, "O211": 1.951, "O199": 1.955}, "iao_charge": 1.32, "iao_charge_in_the_clean_stack": 1.32}, {"atom": "O219", "bonds_angstrom": {"Al159": 1.785, "Al141": 1.831, "Al150": 1.856}, "bond_angles_degrees": [98.7, 122.6, 136.9], "iao_charge": -0.91, "iao_charge_in_the_clean_stack": -0.88}, {"atom": "Al154", "bonds_angstrom": {"O271": 1.794, "O215": 1.813, "O205": 1.821, "O79": 1.826, "O98": 2.112}, "iao_charge": 1.3, "iao_charge_in_the_clean_stack": 1.32}], "new_bonds_angstrom": {"Al145–O271": 1.89, "Al154–O271": 1.79, "Al161–O271": 1.91, "Al170–O222": 2.17}, "broken_bonds_angstrom": {"O82–Al171": 2.57, "O97–Al187": 2.65, "Al145–O219": 2.71, "Al154–O210": 2.46, "Al165–O222": 2.91}, "largest_move_of_a_host_atom_angstrom": {"within 5 Å": 0.64, "beyond": 0.56}, "localised_orbitals": [{"eV": 0.62, "spin": "both", "filling": 1.0, "share_on_the_near_atoms": 0.84, "largest_shares": {"O271": 0.52, "O71": 0.14}}], "included_correction_for_periodic_images_eV": 0.29, "near_atoms_angstrom": {"O271": [-0.18, 0.74, -0.75], "Al145": [-0.43, -1.1, -0.39], "O71": [0.5, -0.48, 1.07], "Al161": [0.49, 1.37, 0.92], "Al154": [1.23, 1.16, -1.77], "O79": [2.1, 1.68, -0.24], "O137": [-1.34, -1.26, -1.99], "O255": [-1.16, 1.37, 2.04], "O199": [0.89, -2.47, -0.86], "O211": [-2.01, -2.09, 0.18], "Al159": [1.01, -1.65, 2.2], "O205": [2.3, -0.27, -2.1], "O217": [0.4, 3.23, 0.69], "O219": [0.1, -3.01, 1.46], "O215": [0.3, 0.98, -3.31], "Al183": [2.32, -1.96, -1.73], "Al164": [-0.97, -0.28, -3.38], "O251": [2.69, -1.08, 2.62], "O98": [1.02, 3.23, -2.18], "Al141": [-1.65, -3.51, 1.29], "Al150": [0.84, -4.1, 0.16], "Al165": [3.17, 0.7, 2.71], "Al171": [3.92, 0.36, -2.56], "Al176": [-4.38, 1.28, -1.16], "O228": [4.63, 0.34, -0.91], "O210": [3.36, 1.99, -2.69], "O249": [1.59, -3.23, 3.53], "Al153": [-3.09, 2.07, -3.49], "Al187": [2.87, -2.01, 4.13], "Al172": [-4.43, -0.44, -3.65], "O82": [-4.73, 1.24, -3.12], "O97": [3.79, 0.46, 4.38], "O229": [4.71, -0.94, -3.46], "O92": [1.97, -1.43, 5.53], "O99": [4.31, -2.93, 4.47], "In9": [2.85, 0.37, 6.29], "Al170": [5.49, 0.99, 4.69]}}, "change of HSE06's formation energy in a cell of twice the area, eV": 0.02, "higher_forms_without_the_electronic_search": {"r²SCAN": [{"eV_higher": 0.34, "net_spin_moment_mu_B": 0, "new_bonds_angstrom": {"O115–Al182": 2.24, "Al146–O220": 1.84, "Al167–O271": 1.8, "Al170–O222": 2.21, "Al183–O271": 1.88, "Al188–O271": 1.76}, "broken_bonds_angstrom": {"O97–Al187": 2.58, "Al165–O222": 2.78, "Al188–O220": 3.63}}]}}], "to_add_to_HSE06's_formation_energies_eV": {"with O from amorphous Al₂O₃ that is in equilibrium with the element Al": 5.0}, "charges_tried_and_not_held": {"HSE06": {"+1": "the charge or a change of bonds went elsewhere in the stack"}, "r²SCAN": {"+2": "a hole lay in the stack's own filled states, wholly or in part", "+1": "the charge or a change of bonds went elsewhere in the stack"}}, "agreement_of_the_functionals": {"formation_energies_of_one_sign": "3 of 3"}, "run_times": ["r²SCAN relaxation in our DFT code, 13 runs (270 to 271 atoms): 64 to 1,089 s each on 16 vCPUs (AMD EPYC, Intel Xeon).", "search of the defect's forms with the learned potential PET-MAD, 2 runs (271 atoms): 355 to 418 s each on 16 vCPUs (Intel Xeon).", "r²SCAN single point with a search for lower states in our DFT code, 4 runs (270 to 271 atoms): 129 to 266 s each on 16 vCPUs (AMD EPYC, Intel Xeon 6975P-C).", "r²SCAN rough single points on the proposed forms in our DFT code, 5 runs (271 atoms): 123 to 146 s each on 16 vCPUs (AMD EPYC, Intel Xeon 6975P-C).", "relaxations with a learned potential, and not DFT, 6 runs (271 atoms): 5 to 21 s each on one shared H100.", "r²SCAN relaxation in our DFT code, 11 runs (270 to 271 atoms): 13 to 33 s each on one H100.", "r²SCAN single point with a search for lower states in our DFT code (271 atoms): 20 s on one H100.", "HSE06 relaxation in our DFT code, 2 runs (270 to 540 atoms): 25 to 32 s each on one H200.", "HSE06 single point with a search for lower states in our DFT code (270 atoms): 598 s on 32 vCPUs (AMD EPYC).", "HSE06 relaxation in our DFT code, 7 runs (271 to 541 atoms): 18 to 96 s each on one H100.", "HSE06 single point with a search for lower states in our DFT code, 4 runs (271 atoms): 37 to 196 s each on one H100.", "HISS single point with a search for lower states in our DFT code, 3 runs (271 atoms): 54 to 68 s each on one H100.", "HISS single point with a search for lower states in our DFT code (270 atoms): 909 s on 32 vCPUs (Intel Xeon).", "TASK single point with a search for lower states in our DFT code, 3 runs (271 atoms): 13 to 16 s each on one H100.", "TASK single point with a search for lower states in our DFT code (270 atoms): 136 s on 16 vCPUs (AMD EPYC)."]}